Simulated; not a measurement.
{"formula": "ThRh3", "space_group": "Pm-3m", "property": "relaxed structure and ground state", "method": {"name": "r²SCAN+rVV10", "program": "dft", "spin_orbit_shift_from": {"band gap": "r²SCAN+rVV10+SOC", "formation energy": "r²SCAN+rVV10+SOC"}, "in_general": "The crystal is relaxed with density functional theory in a plane-wave PAW code, using r²SCAN+rVV10, with spin. That is r²SCAN, a meta-GGA functional, with the nonlocal rVV10 term for dispersion forces. DFT starts from a learned potential's guess (PET-MAD or PET-OMat) where that lies near the starting structure, and from the starting structure too where the guess goes far. A few collinear magnetic orders are tried wherever a moment survives, and the relaxation keeps the starting symmetry unless such an order lowers it. All this is at 0 K, for perfectly ordered crystals, without zero-point energy, spin–orbit coupling or a Hubbard U."}, "notes": ["Thorium has no stable isotope, so this crystal is radioactive."], "structure": {"cell": {"a": 4.086}, "sites": [["Th", "1a", 0, 0, 0], ["Rh", "3c", 0, 0.5, 0.5]], "relaxed_in": "r²SCAN+rVV10", "starting_structure": "a measured one from the Crystallography Open Database", "before_relaxation": {"space_group": "Pm-3m", "cell": {"a": 4.146}, "sites": [["Th", "1a", 0, 0, 0], ["Rh", "3c", 0, 0.5, 0.5]]}}, "values": {"volume_Å3_per_atom": 17.06, "density_g_per_cm3": 13.16, "formation_energy_eV_per_atom": -0.728, "cohesive_energy_eV_per_atom": 6.68, "band_gap_eV": 0.0, "formation_energy_with_spin_orbit_eV_per_atom": -0.739, "band_gap_with_spin_orbit_eV": 0.0, "magnetic_order": "none"}, "measured": ["Measured at an unlisted temperature: a = 4.146 Å (Murabayashi and Kleykamp, Journal of the Less-Common Metals 39, 235, 1975; COD 1522560). The relaxed volume is 4.3% smaller."], "notes_on_the_results": {"notes": ["Relaxed ThRh₃: space group Pm-3m, 4 atoms in the primitive cell, 17.06 Å³ per atom, 13.16 g/cm³", "Neighbours: Th has 12 Rh at 2.89 Å [cuboctahedron]. Rh has 4 Th at 2.89 Å and 8 Rh at 2.89 Å [cuboctahedron].", "Formation energy: −0.728 eV per atom, from fcc Th (space group Fm-3m) and fcc Rh (space group Fm-3m).", "Cohesive energy: 6.68 eV per atom, from free atoms. The elements' own are Th 6.35, Rh 5.82. Th's measured enthalpy of sublimation is 6.2 eV (the OECD NEA's Chemical Thermodynamics). The method's error in an element's own can carry over to a compound's. The calculated values leave out spin–orbit coupling, which lowers the cohesive energy of this crystal by 0.12 eV per atom, to 6.56. That estimate combines the change in its formation energy with those in the elements' own cohesive energies.", "Magnetism: no moments. No lower state came from starting with parallel spins. The first, coarse run had moments, which died in the relaxation.", "Band gap (r²SCAN+rVV10): none, so it is a metal. The density of states at the Fermi level, averaged over about 0.1 eV, is 0.75 per eV per atom.", "In r²SCAN+rVV10 it is a metal with spin–orbit coupling and without it. The coupling hardly changes the density of states at the Fermi level, though the value then rounds to 0.76.", "In r²SCAN+rVV10 the coupling lowers the formation energy by 0.011 eV per atom, to −0.739."]}, "run_times": {"this_calculation": ["r²SCAN+rVV10 single point, 4 runs (4 atoms): from 4 s (128 k-points, spin-polarised) to 5 s (500 k-points, spin-polarised, light settings) on 4 vCPUs (AMD EPYC), summing to 17 s.", "r²SCAN+rVV10 relaxation, 2 runs (4 atoms, 9×9×9 k-mesh, spin-polarised): 7 s (4 steps) and 15 s (5 steps) on 4 vCPUs (AMD EPYC).", "r²SCAN+rVV10 relaxation (4 atoms, 3,456 k-points, 4 steps): 18 s on 16 vCPUs (Intel Xeon).", "r²SCAN+rVV10 single point with band energies (4 atoms, 686 k-points, bands at 140 k-points): 7 s on 4 vCPUs (AMD EPYC).", "r²SCAN+rVV10 single point with density of states (4 atoms, 2,048 k-points): 5 s on 4 vCPUs (AMD EPYC).", "r²SCAN+rVV10+SOC single point with density of states (4 atoms, 2,048 k-points): 18 s on 16 vCPUs (Intel Xeon).", "Together these used 13 vCPU-minutes."]}}